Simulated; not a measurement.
{"formula": "Ba2SrSeO6", "space_group": "Fm-3m", "property": "point defect", "of": {"defect": "Ho on Sr's site"}, "method": {"name": "HSE06 supercell at one k-point, with the atoms held where r²SCAN left them after a search in PBEsol, and corrected for its size, with the 4f electrons of Ho held in the core, as many as Ho³⁺ has", "program": "VASP 6.6.1, with our DFT code for the band gap and the permittivities, and pydefect 0.10.1 for the correction", "known_error": "This sort of defect wasn't checked systematically, but donors' levels deeper than 0.1 eV were 0.3 eV from measured ones on average, and anion vacancies' 0.5 eV; any level at which the 4f shell of Ho gains or loses an electron is missing, and so is any charge that needs one."}, "notes": ["Charges from +1 to −1 were calculated, in a supercell of 60 atoms whose images lie 10.3 Å apart. There, at one mean-value k-point, away from Γ, VASP relaxed ten defect structures with PBEsol, and then, with r²SCAN, the best at each charge that the defect held. A relaxation stops, often at its first step in the second functional, once it is predicted to gain under 4 meV more in the first or 8 meV in the second, and that gain is counted. One that runs out of steps may have up to 50 meV left. The size correction (after Kumagai and Oba) uses a static permittivity of 16.8.", "The 4f electrons of Ho are held in the core, so any band edge, level or trapping that they would bring is left out.", "This Ho has its usual valence at a charge of +1, so at −1 the last electrons may be trapped on the host's atoms beside it. Only the nearest neighbours are listed, so longer bonds may be left out.", "The remaining notes are on the crystal's structure and ground state.", "The gap in r²SCAN is typically 20 to 30% too narrow, by our tests."], "caution": "Some of these results are doubtful; see the notes after them.", "values": {"host_band_gap_eV": 4.57, "stable_charges": null, "transition_levels": [{"charges": "+1/-1", "above_valence_band_eV": null, "below_conduction_band_eV": null}]}, "structure": {"cell": {"a": 8.379}, "sites": [["Ba", "8c", 0.25, 0.25, 0.25], ["Sr", "4a", 0, 0, 0], ["Se", "4b", 0.5, 0.5, 0.5], ["O", "24e", 0.2838, 0, 0]], "relaxed_in": "r²SCAN", "starting_structure": "a calculated one from the Materials Project"}, "ground_state": {"method": "r²SCAN", "program": "our DFT code", "energy_above_hull_meV_per_atom": 0, "magnetic_order": "none"}, "notes_on_the_results": {"notes": ["VASP then ran HSE06 on two of the defect's structures and on the perfect cell, with the atoms held. Those are the states that were stable in r²SCAN or might become so, and the hybrid hasn't tested any other charge. The valence-band top is the perfect cell's highest level, moved by r²SCAN's step from its k-point to the true top, and the gap of 4.6 eV is HSE06's by our DFT code.", "The study in r²SCAN has these doubts. At a charge of −1, but for the move of the conduction-band bottom to HSE06's, electrons are bound hardly more deeply than in the perfect crystal, if at all, and may lie on the host. So that charge isn't counted. Whether a charge more negative than 0 is stable isn't known, since that turns on an energy that this method can't give. The hybrid ran only on its structures, so a level beside a charge of −1 isn't settled here either.", "As the Fermi level rises through the gap, the defect's charge seems to go from +1 to −1. (+1/−1) isn't settled: at a charge of 0, the search for a trapped electron found only one that has at most a quarter of its orbital on any one atom, and whose depth this method can't give. Such a carrier can still be a small polaron that one atom shares with its neighbours. By r²SCAN or r²SCAN+rVV10, with the self-interaction taken out, most that we examined had over two thirds of their orbital on seven atoms. Whatever that state's energy, the charges +1 and −1 cross 3.40 eV above the valence-band top and 1.17 eV below the conduction-band bottom, so the donor level is at least that deep. The charge of −1 may not be stable at all, since the state at a charge of 0 may lie lower.", "Counting from the valence-band top, the study from r²SCAN's energies, in the same gap, has (+1/−1) unsettled at 3.35 eV. Not all of that study's levels are settled.", "At a charge of +1, it has 6 O at 2.25 Å, where Sr had 6 O at 2.38 Å. At a charge of −1, it has 6 O at 2.03 to 2.26 Å, where Sr had 6 O at 2.38 Å.", "At a charge of −1, HSE06 leaves a force of 0.8 eV/Å, net of any in the perfect cell, on an atom, so that state might gain up to some tenths of an eV by relaxing.", "HSE06 often makes so wide a gap too narrow, by a few tenths of an eV or, in the widest, by over 2 eV, so levels may lie further from one edge or both than is given, and one just inside the true gap may be missed."]}, "run_times": {"this_property": ["Our DFT code, r²SCAN single point (10 atoms, 4×4×4 k-mesh): 4 s on 4 vCPUs (AMD EPYC 9R45).", "Our DFT code, HSE06 single point with band energies (10 atoms, 4×4×4 k-mesh, bands at 1 k-point): 20 s on 16 vCPUs (Intel Xeon).", "Our DFT code, r²SCAN single point with band energies (10 atoms, 5×5×5 k-mesh, bands at 4 k-points): 9 s on 4 vCPUs (Intel Xeon).", "Our DFT code, r²SCAN DFPT Γ-point phonons, permittivity and Born charges with their ground state (10 atoms, 4×4×4 k-mesh, further k-points of its own for the field's response): 54 s on 4 vCPUs (Intel Xeon Platinum 8488C).", "pydefect, finite-size charge corrections, 15 runs: 1 to 2 s each on 4 vCPUs (AMD EPYC), summing to 27 s.", "Its runs, timed or not, include those on the perfect crystal, and the semilocal search for the defect's structures."]}}